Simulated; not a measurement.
{"formula": "MgCd3Te4", "space_group": "P-43m", "property": "self-trapping of a carrier as a small polaron", "of": {"carrier": "hole"}, "method": {"name": "r²SCAN+rVV10 supercell at one k-point, searched from several distortions in PBEsol, with the carrier's self-interaction avoided by taking its energy from an orbital of the distorted, neutral cell and its forces from a run with a twentieth of it, and corrected for the cell's size", "program": "VASP 6.6.1, with our DFT code for the permittivities, and pydefect 0.10.1 for the correction", "known_error": "In 34 cases in oxides and halides, of which only three were free holes, it agreed with measurement on whether a carrier traps itself."}, "notes": ["The values leave out spin–orbit coupling.", "The remaining notes are on the crystal's structure and ground state.", "The gap in r²SCAN+rVV10 is typically 20 to 30% too narrow, by our tests.", "With spin–orbit coupling a gap in r²SCAN+rVV10 is usually too narrow, so it needn't be nearer the real one than the gap without."], "caution": "Some of these results are doubtful; see the notes after them.", "structure": {"cell": {"a": 6.496}, "sites": [["Mg", "1a", 0, 0, 0], ["Cd", "3c", 0, 0.5, 0.5], ["Te", "4e", 0.2472, 0.2472, 0.2472]], "relaxed_in": "r²SCAN+rVV10", "starting_structure": "an ordered model of a disordered alloy, made by putting other elements into a structure from the Materials Project or the Crystallography Open Database and relaxing it with the learned potential PET-OMat"}, "values": {"trapping_energy_eV": 0.0}, "ground_state": {"method": "r²SCAN+rVV10", "program": "our DFT code", "energy_above_hull_meV_per_atom": 2, "magnetic_order": "none"}, "repeats": [{"of": "the study of self-trapping", "report": ["Our DFT code checked the hole's lowest localised state with r²SCAN+rVV10, on VASP's structures and with its own PAW files. It didn't repeat the search or the permittivities. Its orbitals weren't examined, so only VASP's show that the hole is localised, and on which atoms. With VASP's values in brackets, the hole costs 0.46 eV more than a free one (0.46). Its hopping barrier is 0.00 eV (0.00), since a free hole needn't hop.", "Our DFT code only recomputed the energies on VASP's structures."], "run_times": {"this_calculation": ["Our DFT code, r²SCAN+rVV10 single point, 2 runs (48 atoms, 1 k-point): 15 to 25 s each on 4 vCPUs (AMD EPYC).", "Our DFT code, r²SCAN+rVV10 single point with band energies (8 atoms, 5×5×5 k-mesh, bands at 16 k-points): 9 s on 4 vCPUs (AMD EPYC).", "pydefect, finite-size charge corrections: 3 s on 4 vCPUs (AMD EPYC).", "Together these used 3.5 vCPU-minutes."]}}], "notes_on_the_results": {"notes": ["The supercell has 48 atoms, and its images lie 11.3 Å apart. In that cell, at one mean-value k-point, away from Γ, VASP relaxed three starting distortions with PBEsol, in which none bound the hole, and then the likeliest that hadn't stayed localised with r²SCAN+rVV10. In r²SCAN+rVV10, at that k-point, the undistorted cell's highest filled orbital is 84% on Te and 15% on Cd, counting only what lies within spheres about the atoms.", "No self-trapped hole was found. Held on a single Te (one with 3 Cd and 1 Mg neighbours), it costs 0.46 eV more than a free hole at the valence-band top, and is on the verge of spreading out. So the trapping energy is given as 0. A large polaron, wider than the cell, isn't ruled out.", "A starting distortion around a single atom was calculated for Te, and for no other element. The valence-band top is mixed with Cd's 4d levels, which r²SCAN+rVV10 puts too high. That favours a free hole, so a hole that would trap itself may have been missed."]}, "run_times": {"this_property": ["Our DFT code, r²SCAN single point, 2 runs (8 atoms): 6 s (32 k-points) and 10 s (128 k-points) on 4 vCPUs (AMD EPYC).", "Our DFT code, r²SCAN single point with band energies, 2 runs (8 atoms, 32 k-points): 8 s (bands at 8 k-points) and 9 s (bands at 19 k-points) on 4 vCPUs (AMD EPYC).", "Our DFT code, r²SCAN DFPT Γ-point phonons, permittivity and Born charges with their ground state (8 atoms, 54 k-points, 54-point k-mesh for the density and further k-points of its own for the field's response): 40 s on 16 vCPUs (AMD EPYC).", "pydefect, finite-size charge corrections, 2 runs: 2 s each on 4 vCPUs (Intel Xeon)."]}}